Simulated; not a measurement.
{"formula": "YRu2Ge2", "space_group": "I4/mmm", "property": "Bader charges", "method": {"name": "r²SCAN, with Bader's analysis of the density", "program": "our DFT code", "known_error": "In our tests on over 100 crystals, our DFT code's and VASP's mean charges of an element differed by 0.01 e in the median, and by about 0.3 e at most, in perchlorates, where our DFT code's match a calculation with all the electrons."}, "notes": ["A Bader charge is not an oxidation state: in a salt it's usually smaller, and in an alloy it also counts how the atoms share the space.", "Our own script averages the atoms' charges, and gives any maximum of the density on a bond between two like atoms of a non-metal or metalloid to those atoms.", "Electrons between the atoms, as in an electride, count as an atom's unless the density has a maximum there."], "structure": {"cell": {"a": 4.244, "c": 9.794}, "sites": [["Y", "2a", 0, 0, 0], ["Ru", "4d", 0, 0.5, 0.25], ["Ge", "4e", 0, 0, 0.3688]], "relaxed_in": "r²SCAN", "starting_structure": "a measured one from the Crystallography Open Database"}, "values": {"mean_charges_e": {"Y": 1.8, "Ru": -0.69, "Ge": -0.21}, "mean_basin_volumes_Å3": {"Y": 15.5, "Ru": 19.3, "Ge": 17.0}}, "ground_state": {"method": "r²SCAN", "program": "our DFT code", "energy_above_hull_meV_per_atom": 0, "magnetic_order": "none"}, "run_times": {"this_property": ["Our DFT code, r²SCAN single point with Bader charges (5 atoms, 972 k-points): 12 s on 4 vCPUs (AMD EPYC)."]}}